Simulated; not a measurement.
{"formula": "Sc6CuP2", "space_group": "P-62m", "property": "optical response and colour of a metal", "method": {"name": "r²SCAN", "program": "dft", "known_error": "In our tests on 21 metals, its reflectance near 633 nm missed the measured one by 4 percentage points in the median, but by 19 to 28 in copper, TiN and AuAl₂, and in an earlier test by 38 in VN."}, "notes": ["The spectrum is that of independent particles, without local fields or spin–orbit coupling. The free electrons' damping isn't calculated, but taken as 0.1 eV. The transitions between bands are smeared by 0.1 eV, and their lifetimes, which would smooth peaks and dips, are left out.", "A reflectance is a flat surface's at normal incidence, and the colour is that of its mirror reflection in daylight. They and ε are means over polarisations. The film is free-standing and has that mean ε, and the sunlight is AM1.5G. The sphere is far smaller than the wavelength, and a value for a range is a mean over photon energy.", "These are the figures of the magnetic order that is given, and can change much with that order. The plasma energy and colour can be far off if the moments are false.", "The lowest plasmon is taken as the first energy at which ε₁ rises through zero with an ε₂ under 2, or under 5 if that zero is sharp. The strongest peak of energy loss can lie far higher. Over 8 eV ε₁ often grazes zero, so the plasmon can be many eV wide, and another zero could have counted. Its energy hasn't been tested against measurement.", "The remaining notes are on the crystal's structure and ground state.", "r²SCAN can give a metal moments that are too large, or that the real one lacks, and can choose the wrong order."], "structure": {"cell": {"a": 7.216, "c": 3.835}, "sites": [["Sc", "3f", 0.414, 0, 0], ["Sc", "3g", 0.7466, 0, 0.5], ["Cu", "1a", 0, 0, 0], ["P", "2d", "1/3", "2/3", 0.5]], "relaxed_in": "r²SCAN", "starting_structure": "a calculated one from the Alexandria database"}, "values": {"unscreened_plasma_energy_of_free_electrons_eV": 2.32, "least_unscreened_plasma_energy_over_polarisations_eV": 1.72, "polarisation_of_plasmon_and_onset": "along c", "lowest_plasmon_eV": 15.67, "interband_onset_eV": null, "reflectance_percent": {"450 nm": 33, "550 nm": 41, "633 nm": 48, "650 nm": 50}, "permittivity_at_633_nm": {"ε1": -0.87, "ε2": 13}, "interband_ε2": {"0.5 eV": 26, "0.75 eV": 17, "1 eV": 29, "1.25 eV": 23, "1.5 eV": 22, "2 eV": 12, "3 eV": 9.1, "5 eV": 8.4}, "plasmonic_quality_−ε1/ε2_at_633_nm": 0.07, "colour_CIELAB": {"L*": 71, "a*": 3, "b*": 9, "C*": 9}, "sunlight_absorbed_by_an_opaque_piece_percent": 52, "daylight_through_a_10_nm_film_percent": 39, "width_of_hyperbolic_range_eV": 0.0, "absorption_of_a_small_sphere_in_water_um2_per_um3": {"400 to 700 nm": 19, "700 to 1350 nm": 5.8}, "mean_interband_ε2_from_800_to_2500_nm": 23}, "ground_state": {"method": "r²SCAN", "program": "dft", "energy_above_hull_meV_per_atom": 59, "magnetic_order": "ferromagnetic"}, "notes_on_the_results": {"notes": ["The free electrons' plasma energy is 2.32 eV (1.7 across c and 3.2 along c). The plasmon is given for light polarised along c, where the crystal conducts best. That polarisation's ε₁ first rises through zero at 0.68 eV, but with an ε₂ of 21 that is too damped to count as a plasmon. The lowest zero that is sharp, or has little loss, is the plasmon at 15.67 eV.", "Up to 8 eV, the mean ε₂ of the transitions between bands has local peaks of 29 at 1.0 eV and 11 at 3.8 eV. For light polarised along c, the ε₂ of the transitions between bands is already over 1 at 0.3 eV, the lowest energy that is looked at, so no onset is given. A clear window, in which it stays under 1 just above the plasmon, is looked for only where the plasmon lies under 5 eV.", "At 633 nm, depending on the polarisation, it reflects 50% across c and 43% along c, a contrast of 7 points.", "Between 0.5 and 5 eV, a small sphere of it in water absorbs with its most prominent peak at 3.28 eV, where its cross-section for each volume is 26 μm² per μm³ and ε is 3.0 + 8.2i for the polarisation that absorbs most. By 5 eV that cross-section has risen further, to 61. The sphere's plasmon needs ε₁ near −3.5 and a small ε₂.", "From 1.11 eV to 1.74 eV, ε₁ is negative for one polarisation and positive for another, and that is the widest of several such stretches. But to count as hyperbolic it has to be larger in size than ε₂ in both, and no such range is 0.05 eV wide. Within that stretch it comes nearest at 1.47 eV, where ε is 8.8 + 26i across c and −5.5 + 17i along c."]}, "run_times": {"this_property": ["r²SCAN single point with independent-particle optics (9 atoms, 637 k-points, 133 bands, k·p interpolation between the k-points, spin-polarised): 3.0 min on 4 vCPUs (AMD EPYC)."]}}